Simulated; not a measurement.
{"material": "amorphous SiO₂/largely crystalline HfO₂ with an oxide layer of 50% Sc and 50% Sr", "family": "dipole layers between amorphous silica and largely crystalline hafnia", "design": {"dopant": "Sr", "codopant": "Sc", "share": 50}, "added_cations_1e14_per_cm2": {"Sc": 3.63, "Sr": 3.63}, "method": "Learned potentials made this structure. NEP89 quenched the two films, and PET-MAD relaxed them, and then, with every mass set to 25 u, melted the middle of the stack at 5000 K, held it at 3200 K for 4.5 ps, cooled it to 1400 K in 9 ps and then to 100 K, and relaxed it. r²SCAN at 500 eV (PAW, Γ point, dipole correction) then relaxed it for up to 12 steps, towards 0.12 eV/Å. Atoms tagged 0 stayed where the potentials put them, and those tagged 2 moved as one body. The undoped stacks' and crystalline oxides' values were calculated beforehand in the DFT code, with the same PAW files. A threshold shift is the vacuum step of a blank, which is the same stack with a layer of HfO₂, less this stack's.", "check_against_measurements": "This method missed its check: for six elements, differences between mean shifts were 0.32 V off, where 0.25 was allowed and predicting no change gives 0.44. That supports a large change's direction, and not its size. The other quantities are unchecked. Measured with Sc alone, in other stacks: −0.05 V for a whole film of its oxide, with fixed charge taken out (Adachi et al., ECS Transactions 11(4), 157, 2007). Measured with Sr alone, in other stacks: the most negative of five caps of unknown dose (Kirsch et al., Applied Physics Letters, 2008), whose shifts were 0.25 to 0.6 V in size (Sivasubramani et al., VLSI Symposium 2007).", "limits": "There is no silicon channel, gate metal or fixed charge, and the layer was put at the interface by hand. The potentials have no explicit long-range electrostatics. PET-MAD's energies favour large dipoles more than r²SCAN's do, so it probably exaggerates differences between layers. The slab's free faces can set its gap. The melt's height is fixed by an assumed volume for each oxide, which the added thickness mostly repeats.", "note": "This is one small glass. Its step scatters from glass to glass by 0.6 to 1.2 V, depending on the layer, so only the mean of many is a prediction. A state's shares are as the DFT code divides it among the atoms, and another division would give other shares.", "zero_of_the_shifts": "The blank only adds HfO₂ to HfO₂, which should shift nothing, yet its vacuum step lies 0.26 ± 0.05 V from that of the stack with no layer, for an unknown cause. So the zero of these shifts is unsure by about that much, and those from the blank were mostly more negative than the measured ones.", "threshold_shift_of_all_cells_V": {"mean": -0.715, "standard_error": 0.079, "cells": 128, "mean_from_the_stack_with_no_layer": -0.45}, "r2SCAN": {"vacuum_step_hafnia_less_silica_eV": -0.183, "slab_gap_eV": 4.25, "highest_filled_state_shares": {"O": 0.95, "Si": 0.0, "Hf": 0.04, "Sc": 0.0, "Sr": 0.0}, "lowest_empty_state_shares": {"O": 0.51, "Si": 0.11, "Hf": 0.03, "Sc": 0.31, "Sr": 0.05}, "threshold_shift_V": -1.213, "largest_force_left_eV_per_angstrom": 0.094, "dopants": {"Sc": {"effective_coordination_number": 4.87, "oxygen_bond_angstrom": 2.057, "share_of_its_oxygens_on_Si": 0.62, "share_of_its_oxygens_on_Hf": 0.48}, "Sr": {"effective_coordination_number": 5.47, "oxygen_bond_angstrom": 2.558, "share_of_its_oxygens_on_Si": 0.68, "share_of_its_oxygens_on_Hf": 0.47}}, "Si_O_Si_bridges": 40, "oxygens_on_one_Si": 16, "O_O_bonds": 0}, "structure_from_the_learned_potentials": {"cell_angstrom": [10.5, 10.5, 29.0], "elements": "O O Si O Si O O O O O Si Si O O O O O O O Si O O Si O O O O O Si O O O O Si O Si O Si O O Si O O O Si O O O Si O Si Si Si Si Si O O O O O O O O O Si Si Si Si O Si O Si O O O Hf O O O O O O O Hf Hf O O O O O Hf Hf O O O O O O Hf Hf O O Hf O Hf O O Hf Hf O Hf Hf O O Hf O Hf O O Hf O O O O O O Hf O Hf O O Hf O O O Hf O Hf Hf O O Hf Hf O O O O Sc O O Sc Sr O O Sc Sr Sr Sc O O Sr O", "tags": "111011001000011111000100110010101011101010011011010000000011000001111111212212121112222111212211112111111221122112221222212122221122111211222112111111111111111111", "positions_angstrom": [[4.406, 2.96, 11.477], [10.076, 3.791, 9.064], [1.368, 0.681, 9.368], [2.556, 7.418, 8.758], [3.29, 1.726, 11.61], [7.641, 2.0, 16.304], [2.048, 0.667, 7.931], [3.734, 3.728, 5.997], [1.446, 9.64, 9.861], [0.396, 8.59, 7.713], [4.088, 7.032, 8.407], [5.14, 9.681, 6.878], [4.251, 5.845, 7.32], [2.175, 0.466, 18.642], [6.748, 0.822, 11.975], [7.159, 6.712, 11.073], [0.29, 7.397, 10.102], [1.02, 6.218, 12.501], [7.866, 5.01, 7.608], [4.957, 4.532, 6.682], [5.914, 10.472, 8.08], [10.36, 1.198, 9.087], [1.022, 4.642, 8.571], [4.654, 8.32, 7.618], [8.757, 2.049, 10.873], [8.123, 10.355, 9.728], [7.579, 8.41, 7.909], [7.849, 2.363, 8.348], [8.94, 1.702, 15.433], [9.134, 9.117, 5.836], [7.521, 4.609, 12.594], [1.551, 3.405, 7.659], [7.256, 4.299, 9.986], [1.189, 8.236, 9.061], [4.492, 9.003, 14.495], [0.483, 6.066, 11.021], [6.149, 8.885, 10.123], [7.139, 3.821, 8.428], [3.137, 0.466, 16.306], [9.204, 5.132, 5.465], [4.162, 3.443, 13.086], [6.347, 9.361, 5.803], [3.873, 10.435, 6.205], [1.492, 5.158, 10.013], [8.141, 0.537, 11.202], [7.524, 7.031, 5.722], [4.942, 7.838, 12.126], [2.156, 1.637, 10.441], [2.306, 0.413, 6.347], [3.798, 0.29, 12.045], [7.704, 5.474, 6.06], [7.001, 9.549, 8.903], [0.225, 5.644, 5.853], [2.143, 3.384, 6.117], [7.676, 8.526, 6.283], [5.615, 3.677, 7.898], [6.231, 4.824, 5.653], [2.024, 1.841, 5.614], [4.891, 6.611, 9.729], [8.766, 2.497, 14.021], [0.423, 7.21, 5.397], [0.58, 5.734, 7.447], [1.295, 9.807, 5.681], [1.266, 4.502, 5.288], [0.193, 8.676, 6.122], [5.757, 7.468, 10.806], [7.85, 5.258, 11.154], [9.287, 2.396, 9.298], [9.464, 5.451, 11.167], [8.557, 9.542, 13.756], [3.947, 4.869, 13.704], [2.251, 9.621, 16.478], [9.129, 6.842, 21.877], [9.126, 8.127, 17.742], [7.379, 9.595, 23.651], [5.632, 8.306, 23.271], [4.044, 0.211, 20.086], [2.134, 4.322, 21.687], [3.95, 8.145, 19.72], [3.883, 1.912, 23.71], [2.708, 8.498, 17.578], [5.666, 5.589, 18.099], [4.331, 6.724, 16.05], [9.136, 3.064, 23.275], [0.381, 0.478, 22.177], [5.637, 4.314, 21.69], [0.385, 1.912, 23.704], [0.527, 8.17, 19.433], [0.127, 2.974, 19.353], [7.448, 3.028, 19.455], [9.13, 8.307, 23.269], [9.126, 9.509, 19.487], [3.876, 9.597, 23.645], [7.38, 7.155, 23.698], [3.852, 2.937, 19.852], [9.375, 8.195, 14.066], [2.156, 5.725, 18.076], [7.429, 8.21, 19.651], [7.381, 5.723, 22.171], [5.751, 8.089, 15.738], [7.345, 0.202, 20.039], [3.876, 5.448, 19.927], [5.682, 9.433, 19.563], [0.296, 6.756, 16.128], [2.201, 9.305, 19.659], [3.878, 7.157, 23.697], [3.881, 4.352, 23.643], [2.147, 4.125, 19.458], [0.47, 1.396, 18.115], [0.377, 9.598, 23.642], [3.88, 5.726, 22.171], [7.438, 6.801, 18.191], [7.366, 5.53, 20.018], [7.385, 1.91, 23.712], [3.882, 0.478, 22.183], [0.383, 4.353, 23.638], [3.937, 6.798, 18.176], [5.635, 9.565, 21.692], [2.132, 6.845, 21.873], [5.636, 3.061, 23.278], [2.134, 1.593, 21.889], [9.052, 0.556, 18.167], [5.631, 6.839, 21.881], [0.276, 0.174, 20.069], [2.129, 9.568, 21.687], [9.133, 4.318, 21.688], [2.134, 3.064, 23.273], [5.634, 1.59, 21.896], [3.878, 1.528, 18.327], [2.212, 2.822, 17.88], [9.132, 1.593, 21.891], [7.383, 0.476, 22.184], [0.376, 5.438, 19.988], [9.068, 5.45, 18.039], [7.181, 6.69, 16.0], [2.13, 8.309, 23.266], [1.708, 9.022, 15.044], [5.585, 4.11, 19.527], [0.38, 5.728, 22.165], [7.386, 4.351, 23.646], [9.125, 9.568, 21.691], [9.061, 4.204, 19.655], [0.269, 6.616, 18.149], [0.382, 7.157, 23.693], [6.992, 9.3, 14.062], [5.558, 0.291, 18.049], [5.388, 2.915, 17.824], [10.199, 8.619, 15.885], [0.7, 10.053, 16.959], [2.747, 2.471, 13.052], [7.156, 2.674, 12.872], [5.567, 4.479, 15.824], [5.446, 2.795, 13.886], [8.991, 10.158, 12.29], [7.173, 1.486, 18.18], [1.504, 1.064, 14.525], [9.547, 5.782, 14.089], [5.273, 9.709, 12.858], [10.362, 2.072, 16.155], [5.738, 8.192, 17.753], [2.947, 7.094, 13.846], [9.183, 0.07, 14.933]]}, "structure_after_r2SCAN": {"cell_angstrom": [10.5, 10.5, 29.0], "elements": "O O Si O Si O O O O O Si Si O O O O O O O Si O O Si O O O O O Si O O O O Si O Si O Si O O Si O O O Si O O O Si O Si Si Si Si Si O O O O O O O O O Si Si Si Si O Si O Si O O O Hf O O O O O O O Hf Hf O O O O O Hf Hf O O O O O O Hf Hf O O Hf O Hf O O Hf Hf O Hf Hf O O Hf O Hf O O Hf O O O O O O Hf O Hf O O Hf O O O Hf O Hf Hf O O Hf Hf O O O O Sc O O Sc Sr O O Sc Sr Sr Sc O O Sr O", "tags": "111011001000011111000100110010101011101010011011010000000011000001111111212212121112222111212211112111111221122112221222212122221122111211222112111111111111111111", "positions_angstrom": [[4.491, 2.953, 11.105], [10.074, 3.806, 9.022], [1.328, 0.677, 9.338], [2.556, 7.418, 8.758], [3.376, 1.756, 11.361], [7.809, 2.106, 15.81], [2.048, 0.667, 7.931], [3.734, 3.728, 5.997], [1.412, 9.648, 9.856], [0.396, 8.59, 7.713], [4.088, 7.032, 8.407], [5.14, 9.681, 6.878], [4.251, 5.845, 7.32], [2.434, 0.558, 18.274], [6.863, 0.786, 11.854], [7.208, 6.733, 10.997], [0.309, 7.379, 10.094], [1.056, 6.149, 12.469], [7.866, 5.01, 7.608], [4.957, 4.532, 6.682], [5.914, 10.472, 8.08], [10.339, 1.196, 8.99], [1.022, 4.642, 8.571], [4.654, 8.32, 7.618], [8.808, 2.056, 10.802], [8.178, 10.368, 9.6], [7.579, 8.41, 7.909], [7.849, 2.363, 8.348], [9.148, 1.704, 15.052], [9.134, 9.117, 5.836], [7.582, 4.665, 12.588], [1.551, 3.405, 7.659], [7.268, 4.278, 10.0], [1.189, 8.236, 9.061], [4.652, 9.175, 14.37], [0.51, 6.041, 10.999], [6.179, 8.915, 10.149], [7.139, 3.821, 8.428], [3.35, 0.629, 15.873], [9.204, 5.132, 5.465], [4.348, 3.482, 12.715], [6.347, 9.361, 5.803], [3.873, 10.435, 6.205], [1.528, 5.138, 9.996], [8.241, 0.513, 11.074], [7.524, 7.031, 5.722], [5.002, 7.842, 12.123], [2.077, 1.677, 10.378], [2.306, 0.413, 6.347], [3.878, 0.307, 11.751], [7.704, 5.474, 6.06], [7.001, 9.549, 8.903], [0.225, 5.644, 5.853], [2.143, 3.384, 6.117], [7.676, 8.526, 6.283], [5.615, 3.677, 7.898], [6.231, 4.824, 5.653], [2.024, 1.841, 5.614], [4.908, 6.635, 9.722], [9.082, 2.412, 13.592], [0.423, 7.21, 5.397], [0.58, 5.734, 7.447], [1.295, 9.807, 5.681], [1.266, 4.502, 5.288], [0.193, 8.676, 6.122], [5.79, 7.471, 10.797], [7.89, 5.287, 11.132], [9.303, 2.41, 9.234], [9.496, 5.427, 11.086], [8.72, 9.479, 13.498], [4.207, 4.942, 13.253], [2.574, 9.712, 15.985], [9.388, 6.837, 21.379], [9.4, 8.123, 17.301], [7.638, 9.59, 23.153], [5.891, 8.301, 22.773], [4.333, 0.21, 19.583], [2.393, 4.317, 21.19], [4.217, 8.141, 19.249], [4.142, 1.907, 23.212], [3.069, 8.592, 17.07], [5.934, 5.584, 17.648], [4.59, 6.663, 15.61], [9.395, 3.058, 22.778], [0.64, 0.473, 21.679], [5.896, 4.309, 21.193], [0.644, 1.907, 23.206], [0.83, 8.194, 18.956], [0.405, 2.985, 18.944], [7.705, 3.031, 18.966], [9.389, 8.302, 22.772], [9.359, 9.526, 18.998], [4.136, 9.591, 23.147], [7.64, 7.15, 23.2], [4.101, 2.943, 19.354], [9.561, 8.162, 13.802], [2.423, 5.758, 17.626], [7.683, 8.209, 19.187], [7.64, 5.718, 21.673], [5.994, 8.033, 15.303], [7.593, 0.214, 19.531], [4.145, 5.448, 19.447], [5.938, 9.436, 19.071], [0.679, 6.844, 15.729], [2.496, 9.326, 19.16], [4.137, 7.152, 23.199], [4.14, 4.347, 23.145], [2.408, 4.124, 18.977], [0.718, 1.413, 17.703], [0.636, 9.592, 23.144], [4.139, 5.72, 21.673], [7.706, 6.779, 17.748], [7.659, 5.534, 19.524], [7.644, 1.905, 23.214], [4.141, 0.473, 21.685], [0.642, 4.348, 23.141], [4.207, 6.788, 17.723], [5.894, 9.56, 21.195], [2.391, 6.84, 21.375], [5.895, 3.055, 22.78], [2.393, 1.587, 21.391], [9.277, 0.551, 17.645], [5.89, 6.834, 21.383], [0.483, 0.196, 19.566], [2.388, 9.563, 21.189], [9.392, 4.312, 21.19], [2.393, 3.059, 22.775], [5.893, 1.584, 21.398], [4.132, 1.541, 17.792], [2.44, 2.872, 17.388], [9.391, 1.588, 21.394], [7.642, 0.47, 21.686], [0.618, 5.45, 19.507], [9.348, 5.432, 17.522], [7.471, 6.617, 15.559], [2.389, 8.304, 22.769], [1.933, 9.165, 14.57], [5.833, 4.094, 19.052], [0.639, 5.722, 21.668], [7.645, 4.346, 23.148], [9.384, 9.563, 21.193], [9.32, 4.194, 19.165], [0.54, 6.627, 17.732], [0.641, 7.152, 23.195], [7.153, 9.203, 13.734], [5.809, 0.275, 17.529], [5.648, 2.92, 17.346], [10.502, 8.685, 15.524], [1.027, 10.104, 16.558], [2.931, 2.546, 12.797], [7.37, 2.675, 12.627], [5.871, 4.481, 15.359], [5.594, 2.766, 13.509], [9.155, 10.1, 12.043], [7.4, 1.489, 17.698], [1.579, 1.132, 14.105], [9.611, 5.755, 14.103], [5.353, 9.804, 12.684], [10.55, 2.104, 15.772], [6.026, 8.167, 17.287], [3.02, 7.061, 13.664], [9.314, 0.044, 14.651]]}, "run_times": ["melt and quench of 2 cells with the learned potential PET-MAD, 64 runs (162 atoms): 1,805 to 4,701 s each on 4 vCPUs (AMD EPYC, Intel Xeon).", "r²SCAN relaxation, 128 runs (162 atoms): 118 to 1,779 s each on 16 vCPUs (AMD EPYC, Intel Xeon).", "HSE06 single point, 4 runs (162 atoms): 430 to 992 s each on 16 vCPUs (AMD EPYC, Intel Xeon)."]}